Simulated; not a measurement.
{"formula": "CsCaHCl2", "space_group": "P4/mmm", "property": "spin–orbit splittings at the band edges", "method": {"name": "r²SCAN with spin–orbit coupling", "program": "dft", "known_error": "In our tests on 11 semiconductors with no atom heavier than tellurium, r²SCAN's split-off energies were typically 5% under the measured ones (in Carrier and Wei, arXiv:cond-mat/0403409), while its gaps are usually too narrow, and its spin splittings have had only one test against measurement (Sakano et al., arXiv:1205.3005)."}, "notes": ["The bands, and so the gap, were made self-consistent with spin–orbit coupling, with no atom moved.", "The crystal has an inversion, which with time reversal keeps every level twofold, so no band's spins are split.", "The remaining notes are on the crystal's structure and ground state.", "The gap in r²SCAN+rVV10 is typically 20 to 30% too narrow, by our tests."], "structure": {"cell": {"a": 5.488, "c": 4.457}, "sites": [["Cs", "1a", 0, 0, 0], ["Ca", "1d", 0.5, 0.5, 0.5], ["H", "1c", 0.5, 0.5, 0], ["Cl", "2e", 0, 0.5, 0.5]], "relaxed_in": "r²SCAN+rVV10", "starting_structure": "a calculated one from the Alexandria database"}, "values": {"r²SCAN_gap_without_the_coupling_eV": 3.87, "r²SCAN_gap_with_the_coupling_eV": 3.87, "valence_top_at": "Z", "conduction_bottom_at": "R", "valence_spin_splitting_meV": 0, "valence_spin_splitting_coefficient_α_eV_Å": 0, "conduction_spin_splitting_meV": 0, "conduction_spin_splitting_coefficient_α_eV_Å": 0}, "ground_state": {"method": "r²SCAN+rVV10", "program": "dft", "energy_above_hull_meV_per_atom": 49, "magnetic_order": "none"}, "notes_on_the_results": {"notes": ["Without the coupling, neither edge is a threefold level that lies clear of the other bands, so no split-off energy is given."]}, "run_times": {"this_property": ["r²SCAN single point, 2 runs (5 atoms): 5 s (72 k-points) and 6 s (300 k-points) on 4 vCPUs (Intel Xeon).", "r²SCAN single point with band energies, 2 runs (5 atoms, 72 k-points): 4 s (bands at 14 k-points) and 8 s (bands at 55 k-points) on 4 vCPUs (Intel Xeon).", "r²SCAN+SOC single point with band energies (5 atoms, 72 k-points, with a search for the band edges over many further k-points): 5 s on 16 vCPUs (Intel Xeon).", "Together these used 2.9 vCPU-minutes."]}}